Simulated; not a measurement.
{"material": "amorphous Hf₈₂Y₁₀La₈ oxide", "nominal_atomic_percent": {"Hf": 28.18, "La": 2.75, "O": 65.64, "Y": 3.44}, "how_its_cells_were_made": "The learned potential PET-MAD-S 1.6 cooled 6 melts of about 99 atoms (starting temperature 4400 to 4500 K) at 97 to 300 K/ps, with its pressure corrected to DFT's, to 45% of their starting temperature, and then to 300 K in a few ps. VASP, in r²SCAN+rVV10 without spin, then relaxed each glass's atoms and volume at 0 K. Springs kept the hot anions from pairing. So fast a quench leaves more disorder than a real glass has, and the composition may really crystallise or unmix.", "cell": "Number 2 of 6. One cell's values scatter about the glass's.", "atoms_in_the_cell": {"Hf": 28, "La": 2, "O": 65, "Y": 4}, "structure": {"method": "A learned potential's quench, last relaxed in r²SCAN+rVV10 by our DFT code.", "cubic_cell_side_angstrom": 10.928, "positions_angstrom": {"Hf": [[4.19, 0.23, 10.21], [4.18, 9.15, 1.86], [7.58, 2.68, 6.18], [3.24, 8.06, 4.99], [0.06, 2.9, 6.49], [5.86, 2.76, 9.48], [5.98, 7.42, 6.97], [3.19, 5.17, 10.04], [5.21, 10.76, 7.13], [10.84, 10.7, 9.53], [8.42, 4.06, 2.93], [10.27, 1.11, 3.82], [2.61, 3.36, 3.64], [3.91, 3.09, 6.88], [2.78, 6.29, 2.15], [1.48, 0.61, 1.18], [2.58, 0.36, 4.74], [7.57, 9.85, 1.33], [7.9, 10.67, 8.39], [1.74, 2.34, 8.96], [8.66, 6.75, 1.19], [8.77, 1.91, 0.35], [10.91, 6.03, 3.81], [0.49, 3.92, 1.1], [1.22, 5.68, 7.45], [8.81, 6.02, 6.25], [0.86, 7.71, 10.88], [10.42, 9.3, 2.71]], "La": [[5.55, 5.52, 4.03], [5.63, 1.65, 2.26]], "O": [[3.43, 9.76, 3.77], [0.98, 9.0, 9.18], [9.87, 3.71, 10.85], [5.93, 3.13, 7.31], [2.05, 0.56, 10.05], [4.31, 7.42, 3.1], [7.15, 6.75, 5.42], [0.25, 9.69, 0.69], [3.84, 2.12, 8.76], [9.69, 9.96, 7.88], [3.81, 3.95, 5.13], [7.4, 5.74, 2.56], [7.4, 8.19, 0.24], [9.43, 1.94, 5.46], [9.22, 0.08, 2.25], [9.9, 5.22, 2.08], [7.72, 5.58, 10.8], [4.79, 9.32, 10.83], [3.74, 10.39, 8.39], [4.15, 1.08, 5.99], [7.46, 3.01, 1.55], [4.87, 2.0, 0.14], [10.05, 6.83, 10.59], [9.33, 4.88, 4.61], [8.88, 10.83, 10.18], [0.35, 3.93, 8.28], [8.63, 8.48, 2.44], [2.01, 3.58, 10.51], [4.71, 7.13, 8.51], [10.84, 1.38, 0.08], [3.43, 0.06, 1.27], [4.63, 9.03, 6.33], [2.95, 4.57, 7.99], [4.5, 6.64, 5.73], [7.23, 0.76, 6.73], [1.97, 9.79, 5.94], [0.02, 7.44, 2.23], [1.94, 6.64, 9.27], [7.08, 0.73, 0.69], [1.04, 1.98, 4.67], [1.01, 10.9, 3.05], [3.85, 4.54, 2.57], [4.14, 6.31, 0.49], [1.53, 5.73, 0.62], [1.92, 7.38, 6.59], [1.67, 2.44, 1.91], [10.07, 7.31, 5.16], [8.84, 4.0, 7.03], [2.0, 2.34, 6.91], [3.59, 1.65, 3.51], [9.94, 2.64, 2.48], [5.97, 10.02, 2.45], [10.2, 10.09, 4.62], [5.14, 4.57, 9.74], [2.45, 8.18, 1.25], [5.98, 0.55, 9.01], [1.88, 6.98, 3.96], [7.46, 6.33, 7.96], [6.99, 3.27, 4.37], [0.08, 1.31, 8.2], [0.77, 4.68, 5.71], [6.76, 9.21, 7.74], [10.27, 6.43, 7.67], [7.87, 2.58, 9.55], [1.3, 4.75, 2.93]], "Y": [[9.11, 5.0, 9.25], [5.99, 6.74, 10.24], [2.97, 8.42, 8.24], [10.92, 8.9, 6.41]]}}, "density": {"method": "The volume that VASP's r²SCAN+rVV10 gave after the learned potential's quench.", "known_error": "It was 4% from the measured density (root mean square) in 45 oxide glasses and dense films.", "g_per_cm3": 8.49}, "thermal_conductivity": {"method": "Calculated by the harmonic theory of Allen and Feldman, in r²SCAN+rVV10 without spin, by our plane-wave PAW DFT code. That relaxed the cell's atoms again at its volume, to 0.003 eV/Å, and found its force constants by perturbation theory, at 500 eV and Γ. They were interpolated to 4×4×4 wavevectors, with the long-ranged forces of the Born charges. A mode's diffusivity sums its couplings to the others by the heat flux, and we gave that sum's delta function a Gaussian's standard deviation of 1.1 meV, which is four spacings of the lower half of the modes. The modes have Bose–Einstein statistics, and the structure is frozen at every temperature. Anharmonicity, the long free paths of sound waves, any electrons' heat and a film's interfaces are left out.", "known_error": "It usually reads low, and it failed its check on films. For about 55 bulk oxide glasses at room temperature, it gave a median 0.8 of the measured value, and 0.65 to 1.1 for eight in ten. About a quarter of those were measured as diffusivities, which we multiplied by our own heat capacities. For 19 oxide and nitride films the median was 0.8 too, but that range was 0.5 to 1.6, and it predicted the changes between one laboratory's films no better than assuming none. In–Zn and In–Ga–Zn oxides read 0.45 to 0.75, and no oxide of Hf or Zr could be checked. Other temperatures are nearly unchecked, and the cold values can be much lower still, as Si₃N₄'s was at 100 K.", "at_300_k_w_per_m_k": 0.772, "along_x_y_and_z_at_300_k_w_per_m_k": [0.778, 0.78, 0.76], "by_temperature_w_per_m_k": {"100 K": 0.389, "150 K": 0.53, "200 K": 0.638, "250 K": 0.716, "300 K": 0.772, "400 K": 0.842, "500 K": 0.881, "600 K": 0.904}}, "dielectric_response": {"method": "Perturbation theory in r²SCAN+rVV10 by our DFT code, on a shifted 2×2×2 mesh, with the ions' part from the harmonic modes at Γ. One soft mode can dominate that part in a cell.", "known_error": "These weren't themselves checked against measurements. In 356 oxide cells both constants were a median 2% above those of a method in VASP, whose static constant erred by about 25% against measured oxides. That one was 1.6 to 1.8 times too high for five of nine films with much La or Zr, and only 0.4 to 0.6 of the four highest measured constants, those of Nb₂O₅, SrTa₂O₆, LaLuO₃ and a bismuth borate.", "electronic_dielectric_constant": 4.17, "static_dielectric_constant": 18.3, "mean_born_charges_e": {"Hf": 4.87, "La": 4.3, "O": -2.48, "Y": 3.99}}, "notes_on_the_results": {"remarks": ["1 of the 6 melts showed Bragg peaks at first, and ended amorphous only when cooled again, faster."]}, "run_times": ["r²SCAN+rVV10 relaxation, perturbation theory with a field and Allen–Feldman sums in our DFT code (99 atoms): 948 s on 16 vCPUs (AMD EPYC)."]}